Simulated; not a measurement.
{"formula": "CaAgCu2F8", "space_group": "I-4", "property": "band gap", "method": {"name": "HSE06, without phonons or spin–orbit coupling", "program": "dft", "known_error": "In our tests on 44 magnetic insulators of 3d metals, HSE06 missed the measured gap, mostly an edge of absorption, by 0.7 eV on average, and was usually too wide."}, "notes": ["The least direct gap is taken within one spin.", "HSE06 can hold up moments and open a false gap in a compound of more than divalent copper that is really a metal.", "Coordinates of k are in the reciprocal axes of the conventional cell.", "The remaining notes are on the crystal's structure and ground state.", "r²SCAN can choose the wrong magnetic order, or give one to a crystal that really has none."], "structure": {"cell": {"a": 5.407, "c": 10.424}, "sites": [["Ag", "2a", 0, 0, 0], ["Ca", "2c", 0, 0.5, 0.25], ["Cu", "2b", 0, 0, 0.5], ["Cu", "2d", 0, 0.5, 0.75], ["F", "8g", 0.1559, 0.2993, 0.4567], ["F", "8g", 0.1561, 0.7957, 0.7958]], "relaxed_in": "r²SCAN", "starting_structure": "a calculated one from the Alexandria database"}, "values": {"band_gap_eV": 2.16, "gap_type": "between opposite spins", "valence_top_at": "zone-boundary point k = (0.5, 0.5, 0)", "conduction_bottom_at": "zone-boundary point k = (0.5, 0.5, 0)", "least_direct_gap_eV": 2.39, "least_direct_gap_at": "zone-boundary point k = (0.5, 0.5, 0)", "sizes_of_the_largest_moments_within_atomic_spheres_μB": {"Cu": 0.81, "Ag": 0.66}}, "ground_state": {"method": "r²SCAN", "program": "dft", "energy_above_hull_meV_per_atom": 106, "band_gap_eV": 0.17, "magnetic_order": "ferrimagnetic"}, "notes_on_the_results": {"notes": ["The valence top is in the majority spin, and the conduction bottom in the other."]}, "run_times": {"this_property": ["HSE06 single point (12 atoms, 4×4×4 k-mesh, spin-polarised): 34 s on 16 vCPUs (AMD EPYC).", "HSE06 single point with band energies (12 atoms, 4×4×4 k-mesh, bands at 5 k-points, spin-polarised): 45 s on 16 vCPUs (AMD EPYC).", "Together these used 21 vCPU-minutes."]}}